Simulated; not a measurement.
{"formula": "ZrAu2", "space_group": "I4/mmm", "property": "relaxed structure and ground state", "method": {"name": "optB86b-vdW", "program": "VASP 6.6.1", "in_general": "The crystal is relaxed with density functional theory in VASP, a plane-wave PAW code, using optB86b-vdW, a nonlocal van der Waals functional, with spin. DFT starts from a learned potential's guess (PET-MAD or PET-OMat) where that lies near the starting structure, and from the starting structure too where the guess goes far. A few collinear magnetic orders are tried wherever a moment survives, and the relaxation keeps the starting symmetry unless such an order lowers it. All this is at 0 K, for perfectly ordered crystals, without zero-point energy, spin–orbit coupling or a Hubbard U. VASP gives the energies, forces and stresses, and our own optimiser moves the atoms and the cell, with the stress corrected for the finite cutoff."}, "values": {"volume_Å3_per_atom": 18.63, "density_g_per_cm3": 14.41, "formation_energy_eV_per_atom": -0.634, "band_gap_eV": 0.0, "magnetic_order": "none"}, "structure": {"cell": {"a": 3.566, "c": 8.794}, "sites": [["Zr", "2a", 0, 0, 0], ["Au", "4e", 0, 0, 0.3319]], "relaxed_in": "optB86b-vdW", "starting_structure": "a calculated one from the Materials Project", "before_relaxation": {"space_group": "I4/mmm", "cell": {"a": 3.57, "c": 8.831}, "sites": [["Zr", "2a", 0, 0, 0], ["Au", "4e", 0, 0, 0.3317]]}}, "notes_on_the_results": {"notes": ["Relaxed ZrAu₂: space group I4/mmm, 3 atoms in the primitive cell, 18.63 Å³ per atom, 14.41 g/cm³", "Neighbours: Zr has 10 Au at 2.92 Å and 4 Zr at 3.57 Å. Au has 5 Au (4 at 2.90 and 1 at 2.96 Å) and 5 Zr at 2.92 Å.", "Formation energy: −0.634 eV per atom, from hcp Zr (space group P6_3/mmc) and fcc Au (space group Fm-3m).", "Magnetism: no moments. No lower state came from starting with parallel spins.", "Band gap (optB86b-vdW): none, so it is a metal. The density of states at the Fermi level, averaged over about 0.1 eV, is 0.60 per eV per atom."]}, "run_times": {"this_calculation": ["VASP, optB86b-vdW single point, 3 runs (3 atoms, light settings): from 16 s (400 k-points) to 34 s (400 k-points, spin-polarised) on 16 vCPUs (Intel Xeon), summing to 73 s.", "The learned potential PET-OMat, finite-difference Hessian to precondition DFT's relaxation, 2 runs (3 atoms): 10 to 16 s each on 4 vCPUs (AMD EPYC).", "VASP, optB86b-vdW relaxation, 2 runs (3 atoms): 74 s (400 k-points, 4 steps) and 3.0 min (1,944 k-points, 3 steps) on 16 vCPUs.", "VASP, optB86b-vdW single point with band energies (3 atoms, 864 k-points, bands at 184 k-points): 66 s on 16 vCPUs (AMD EPYC).", "Together these used 1.8 vCPU-hours."]}}